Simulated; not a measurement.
{"formula": "BaPdSi3", "space_group": "I4mm", "property": "surface energy and work function", "of": {"face": "(1 0 1)", "terminations": ["half a plane of Ba, with Si at 0.99 Å and Pd at 1.43 Å beneath it as cut", "half a plane of Ba, with Si at 1.03 Å and Si at 1.56 Å beneath it as cut"]}, "method": {"name": "r²SCAN on a slab", "program": "dft", "known_error": "In our r²SCAN tests, work functions were 0.2 eV too low on average and up to 0.7 (37 faces of 16 crystals), and five elements' mean surface energies within 21% of measurement; compounds' are untested."}, "notes": ["The surface stress is rough: in our test on one face of a metal, it went from 0.8 to 1.9 N/m with the mesh and the thickness.", "The cut leaves half of one plane on each side, and a face that ends in a whole plane can have very different values.", "The cut breaks 24.4 Ba–Si (3.33 to 3.42 Å), 8.1 Ba–Pd (3.46 Å), 4.1 Pd–Si (2.47 Å) and 4.1 Si–Si (2.58 Å) bonds per nm², for the two new faces together.", "The slab's two sides differ, so its energy and stress are their means, and any pair of numbers is in the order of the terminations.", "The slab is bare and stoichiometric. A learned potential (PET-OMat) chose its cut and starting positions, from which r²SCAN relaxed it, with its middle held. A reconstruction may have been missed, and no other thickness was tried."], "values": {"mean_surface_energy_J_per_m2": 0.91, "work_function_eV": [2.34, 2.39], "mean_tensile_surface_stress_averaged_over_directions_N_per_m": 1.8, "outer_atoms_move_out_from_slab_middle_A": [{"Ba": -0.07}, {"Ba": -0.02}]}, "structure": {"cell": {"a": 4.408, "c": 10.272}, "sites": [["Ba", "2a", 0, 0, 0], ["Pd", "2a", 0, 0, 0.3532], ["Si", "2a", 0, 0, 0.6144], ["Si", "4b", 0, 0.5, 0.2455]], "relaxed_in": "r²SCAN", "starting_structure": "a calculated one from the Materials Project", "slab": {"atoms": 40, "thickness_A": 16.2, "surface_cell": {"a": 6.01, "b": 8.66, "gamma": 108.7}}}, "ground_state": {"method": "r²SCAN", "program": "dft", "energy_above_hull_meV_per_atom": 28, "magnetic_order": "none"}, "notes_on_the_results": {"notes": ["Another cut of this face gives 0.99 J/m², as the mean of its two sides."]}, "run_times": {"this_property": ["The learned potential PET-OMat, first guess at the structure, which DFT may not use (5 atoms): 9 s on 4 vCPUs (AMD EPYC).", "The learned potential PET-OMat, screening and relaxations of candidate slabs, 4 runs (at most 112 atoms): from 20 s (1 face) to 1.9 min (12 faces) on 16 vCPUs (Intel Xeon), summing to 3.3 min.", "r²SCAN relaxation in a fixed cell, 5 runs (cell with vacuum): from 15 s (15 atoms, 81 k-points, 4 steps) to 86 s (40 atoms, 30 k-points, 5 steps) on 16 vCPUs (AMD EPYC), summing to 3.9 min.", "r²SCAN single point, 6 runs: from 30 s (10 atoms, 1,053 k-points) to 80 s (40 atoms, 63 k-points, cell with vacuum) on 16 vCPUs (AMD EPYC), summing to 4.5 min.", "r²SCAN single point, 4 runs: from 19 s (5 atoms, 13×13×13 k-mesh) to 80 s (5 atoms, 2,704 k-points) on 4 vCPUs (AMD EPYC), summing to 3.6 min.", "Together these used 3.4 vCPU-hours.", "These runs were for 5 cuts of its faces together."]}}